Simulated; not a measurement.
{"formula": "Na2Zn(SeO4)2·2H2O", "space_group": "P-1", "property": "infrared spectrum", "method": {"name": "r²SCAN, from the harmonic vibrations at Γ and the Born charges", "program": "dft", "known_error": "In our tests of r²SCAN on 200 measured infrared and Raman lines of 41 crystals, half of the frequencies were within 1.6% and nine in ten within 7%, soft ones worst, but no intensity was compared with a measurement."}, "notes": ["By symmetry, the optical modes are 27Ag, seen in Raman spectra alone; and 27Au, seen in infrared spectra alone.", "Only a few kinds of bond are examined in naming a mode's motion, so it may also stretch others.", "The lines are at their harmonic, transverse frequencies. Stability away from Γ wasn't calculated. Intensities are areas, averaged over directions and for a mole of the formula as it's written. A relative one has the largest as 100, and is null where symmetry forbids the line. Only the main shares of the kinetic energy are given.", "Harmonic stretches of bonds to H lie several per cent above the real ones.", "The remaining notes are on the crystal's structure and ground state.", "The gap in r²SCAN is typically 20 to 30% too narrow, by our tests."], "values": {"infrared_active_lines": 27, "strongest_line_cm-1": 3379, "its_intensity_km_per_mol": 4705, "total_intensity_km_per_mol": 14758, "highest_polar_longitudinal_frequency_cm-1": 3444, "lines": [{"frequency_cm-1": 83, "symmetry": "Ag", "relative_intensity": null, "raman_active": true, "kinetic_energy": "Se 44%, O 44%", "motion": "shifts SeO₄ groups"}, {"frequency_cm-1": 84, "symmetry": "Ag", "relative_intensity": null, "raman_active": true, "kinetic_energy": "O 45%, Se 30%, Na 24%", "motion": "shifts SeO₄ groups"}, {"frequency_cm-1": 86, "symmetry": "Au", "relative_intensity": 0, "raman_active": false, "kinetic_energy": "O 45%, Na 33%, Zn 20%"}, {"frequency_cm-1": 101, "symmetry": "Ag", "relative_intensity": null, "raman_active": true, "kinetic_energy": "Na 47%, Se 29%, O 24%"}, {"frequency_cm-1": 113, "symmetry": "Au", "relative_intensity": 0, "raman_active": false, "kinetic_energy": "Na 53%, O 25%, Zn 21%"}, {"frequency_cm-1": 125, "symmetry": "Au", "relative_intensity": 4, "raman_active": false, "kinetic_energy": "Na 35%, O 35%, Zn 25%"}, {"frequency_cm-1": 133, "symmetry": "Ag", "relative_intensity": null, "raman_active": true, "kinetic_energy": "Na 42%, Se 29%, O 28%"}, {"frequency_cm-1": 134, "symmetry": "Au", "relative_intensity": 2, "raman_active": false, "kinetic_energy": "Zn 58%, O 25%"}, {"frequency_cm-1": 137, "symmetry": "Ag", "relative_intensity": null, "raman_active": true, "kinetic_energy": "O 60%, Na 29%"}, {"frequency_cm-1": 146, "symmetry": "Au", "relative_intensity": 4, "raman_active": false, "kinetic_energy": "Zn 38%, O 26%, Na 17%"}, {"frequency_cm-1": 155, "symmetry": "Ag", "relative_intensity": null, "raman_active": true, "kinetic_energy": "Na 75%, O 19%"}, {"frequency_cm-1": 156, "symmetry": "Ag", "relative_intensity": null, "raman_active": true, "kinetic_energy": "O 92%", "motion": "turns SeO₄ groups"}, {"frequency_cm-1": 160, "symmetry": "Au", "relative_intensity": 6, "raman_active": false, "kinetic_energy": "Na 42%, O 24%, Zn 23%"}, {"frequency_cm-1": 181, "symmetry": "Au", "relative_intensity": 0, "raman_active": false, "kinetic_energy": "O 71%", "motion": "turns SeO₄ groups"}, {"frequency_cm-1": 195, "symmetry": "Au", "relative_intensity": 0, "raman_active": false, "kinetic_energy": "O 66%, Zn 26%"}, {"frequency_cm-1": 195, "symmetry": "Ag", "relative_intensity": null, "raman_active": true, "kinetic_energy": "O 73%"}, {"frequency_cm-1": 217, "symmetry": "Ag", "relative_intensity": null, "raman_active": true, "kinetic_energy": "O 76%, Na 16%", "motion": "turns SeO₄ groups"}, {"frequency_cm-1": 233, "symmetry": "Au", "relative_intensity": 1, "raman_active": false, "kinetic_energy": "O 58%, Na 33%"}, {"frequency_cm-1": 254, "symmetry": "Ag", "relative_intensity": null, "raman_active": true, "kinetic_energy": "O 82%", "motion": "shifts H₂O groups"}, {"frequency_cm-1": 268, "symmetry": "Au", "relative_intensity": 2, "raman_active": false, "kinetic_energy": "O 84%", "motion": "shifts H₂O groups"}, {"frequency_cm-1": 272, "symmetry": "Ag", "relative_intensity": null, "raman_active": true, "kinetic_energy": "O 61%, Na 34%"}, {"frequency_cm-1": 285, "symmetry": "Au", "relative_intensity": 3, "raman_active": false, "kinetic_energy": "O 69%, Na 24%", "motion": "shifts H₂O groups"}, {"frequency_cm-1": 336, "symmetry": "Au", "relative_intensity": 1, "raman_active": false, "kinetic_energy": "O 90%", "motion": "bends SeO₄ groups"}, {"frequency_cm-1": 343, "symmetry": "Ag", "relative_intensity": null, "raman_active": true, "kinetic_energy": "O 97%", "motion": "bends SeO₄ groups"}, {"frequency_cm-1": 347, "symmetry": "Ag", "relative_intensity": null, "raman_active": true, "kinetic_energy": "O 98%", "motion": "bends SeO₄ groups"}, {"frequency_cm-1": 364, "symmetry": "Au", "relative_intensity": 2, "raman_active": false, "kinetic_energy": "O 92%", "motion": "bends SeO₄ groups"}, {"frequency_cm-1": 378, "symmetry": "Ag", "relative_intensity": null, "raman_active": true, "kinetic_energy": "O 81%"}, {"frequency_cm-1": 405, "symmetry": "Au", "relative_intensity": 6, "raman_active": false, "kinetic_energy": "O 77%, Se 19%", "motion": "bends SeO₄ groups"}, {"frequency_cm-1": 408, "symmetry": "Au", "relative_intensity": 7, "raman_active": false, "kinetic_energy": "O 81%, Se 16%", "motion": "bends SeO₄ groups"}, {"frequency_cm-1": 421, "symmetry": "Au", "relative_intensity": 6, "raman_active": false, "kinetic_energy": "O 74%, Se 19%", "motion": "bends SeO₄ groups"}, {"frequency_cm-1": 428, "symmetry": "Ag", "relative_intensity": null, "raman_active": true, "kinetic_energy": "O 85%", "motion": "bends SeO₄ groups"}, {"frequency_cm-1": 433, "symmetry": "Ag", "relative_intensity": null, "raman_active": true, "kinetic_energy": "O 80%, Se 18%", "motion": "bends SeO₄ groups"}, {"frequency_cm-1": 446, "symmetry": "Ag", "relative_intensity": null, "raman_active": true, "kinetic_energy": "O 80%, Se 16%", "motion": "bends SeO₄ groups"}, {"frequency_cm-1": 458, "symmetry": "Au", "relative_intensity": 0, "raman_active": false, "kinetic_energy": "O 74%, Zn 17%", "motion": "shifts H₂O groups"}, {"frequency_cm-1": 663, "symmetry": "Ag", "relative_intensity": null, "raman_active": true, "kinetic_energy": "H 88%", "motion": "turns H₂O groups"}, {"frequency_cm-1": 665, "symmetry": "Au", "relative_intensity": 6, "raman_active": false, "kinetic_energy": "H 90%", "motion": "turns H₂O groups"}, {"frequency_cm-1": 772, "symmetry": "Ag", "relative_intensity": null, "raman_active": true, "kinetic_energy": "H 70%, O 26%", "motion": "turns H₂O groups"}, {"frequency_cm-1": 794, "symmetry": "Au", "relative_intensity": 36, "raman_active": false, "kinetic_energy": "H 55%, O 37%", "motion": "turns H₂O groups"}, {"frequency_cm-1": 809, "symmetry": "Ag", "relative_intensity": null, "raman_active": true, "kinetic_energy": "O 70%, Se 18%", "motion": "stretches Se–O antisymmetrically"}, {"frequency_cm-1": 812, "symmetry": "Au", "relative_intensity": 12, "raman_active": false, "kinetic_energy": "O 77%", "motion": "stretches Se–O"}, {"frequency_cm-1": 821, "symmetry": "Au", "relative_intensity": 25, "raman_active": false, "kinetic_energy": "O 82%, Se 18%", "motion": "stretches Se–O antisymmetrically"}, {"frequency_cm-1": 832, "symmetry": "Ag", "relative_intensity": null, "raman_active": true, "kinetic_energy": "O 95%", "motion": "stretches Se–O"}, {"frequency_cm-1": 845, "symmetry": "Au", "relative_intensity": 5, "raman_active": false, "kinetic_energy": "O 78%, H 16%", "motion": "stretches Se–O"}, {"frequency_cm-1": 846, "symmetry": "Ag", "relative_intensity": null, "raman_active": true, "kinetic_energy": "O 51%, H 36%", "motion": "stretches Se–O antisymmetrically"}, {"frequency_cm-1": 857, "symmetry": "Ag", "relative_intensity": null, "raman_active": true, "kinetic_energy": "H 70%, O 25%", "motion": "turns H₂O groups"}, {"frequency_cm-1": 907, "symmetry": "Au", "relative_intensity": 0, "raman_active": false, "kinetic_energy": "H 76%, O 19%", "motion": "turns H₂O groups"}, {"frequency_cm-1": 916, "symmetry": "Ag", "relative_intensity": null, "raman_active": true, "kinetic_energy": "O 79%, Se 20%", "motion": "stretches Se–O antisymmetrically"}, {"frequency_cm-1": 929, "symmetry": "Au", "relative_intensity": 7, "raman_active": false, "kinetic_energy": "O 54%, H 31%", "motion": "stretches Se–O antisymmetrically"}, {"frequency_cm-1": 1637, "symmetry": "Au", "relative_intensity": 5, "raman_active": false, "kinetic_energy": "H 94%", "motion": "bends H₂O groups"}, {"frequency_cm-1": 1712, "symmetry": "Ag", "relative_intensity": null, "raman_active": true, "kinetic_energy": "H 94%", "motion": "bends H₂O groups"}, {"frequency_cm-1": 3244, "symmetry": "Ag", "relative_intensity": null, "raman_active": true, "kinetic_energy": "H 93%", "motion": "stretches O–H"}, {"frequency_cm-1": 3258, "symmetry": "Au", "relative_intensity": 70, "raman_active": false, "kinetic_energy": "H 95%", "motion": "stretches O–H"}, {"frequency_cm-1": 3366, "symmetry": "Ag", "relative_intensity": null, "raman_active": true, "kinetic_energy": "H 95%", "motion": "stretches O–H"}, {"frequency_cm-1": 3379, "symmetry": "Au", "relative_intensity": 100, "raman_active": false, "kinetic_energy": "H 93%", "motion": "stretches O–H"}]}, "structure": {"cell": {"a": 5.543, "b": 5.935, "c": 7.137, "alpha": 108.23, "beta": 98.67, "gamma": 107.84}, "sites": [["Na", "2i", 0.3435, 0.7195, 0.25], ["Zn", "1a", 0, 0, 0], ["H", "2i", 0.0805, 0.1536, 0.7026], ["H", "2i", 0.1407, 0.124, 0.3893], ["Se", "2i", 0.3291, 0.6639, 0.7597], ["O", "2i", 0.0713, 0.9599, 0.271], ["O", "2i", 0.0819, 0.6595, 0.8664], ["O", "2i", 0.2847, 0.3635, 0.6277], ["O", "2i", 0.3486, 0.8297, 0.6155], ["O", "2i", 0.3994, 0.229, 0.0509]], "relaxed_in": "r²SCAN", "starting_structure": "a measured one from the Crystallography Open Database"}, "ground_state": {"method": "r²SCAN", "program": "dft", "energy_above_hull_meV_per_atom": 0, "magnetic_order": "none"}, "notes_on_the_results": {"notes": ["The Born charges, as means over directions and each element's atoms, are 1.16 for Na, 2.42 for Zn, 0.71 for H, 3.24 for Se and −1.41 for O. A line's dipole needn't follow from the mean Born charges, since their principal values run from 1.92 to 2.96 for Zn, from 0.25 to 1.49 for H and from −2.47 to −0.90 for O."]}, "run_times": {"this_property": ["r²SCAN DFPT Γ-point phonons, permittivity and Born charges with their ground state (19 atoms, 48 k-points, further k-points of its own for the field's response): 42 s on 16 vCPUs (AMD EPYC)."]}}